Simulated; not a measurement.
{"fragment": "ZnI", "formula": "ZnI", "face": "Mo(110)", "about": "Part of a network of reactions for the thermal atomic layer deposition of Mo on itself. The slab was cut from the crystal at rev-vdW-DF2's lattice (a = 3.149 Å), and is 6.7 Å thick, with its lowest 50% of atoms held. In rev-vdW-DF2's tests of this slab with Cl, CO and an adatom, a finer k-mesh than the energies' moved an energy of adsorption by up to 0.03 eV (1.5%), a wider cell (where the site was the same) by 0.02 eV (0.8%), and more held layers by 0.02 eV (0.9%), where the percentages are of those energies' mean size. ", "method": "Plane-wave PAW DFT. rev-vdW-DF2 made the structures and vibrations, from starts that learned potentials proposed, and r²SCAN+rVV10, optB88-vdW and RPBE are single points on those structures. optB88-vdW is close kin to rev-vdW-DF2, so their agreement shows little, and RPBE has no dispersion, so it binds large fragments too weakly. A star marks what is adsorbed. Each fragment is alone in its cell on a clean face, where a film that grows is crowded and rough. Energies are electronic, with no zero-point energy unless they say so. The slab is Mo64, with its lowest 32 atoms held, in a cell of 1.12 nm² by 25 Å, with a dipole correction. Its k-mesh is 2×2 shifted for structures and 3×3 for energies, which are extrapolated from a Gaussian smearing of 0.2 eV. Each energy had a search for lower electronic states. rev-vdW-DF2's also tested for a magnet, and the other methods have spin only where it found one. Free molecules and solids were relaxed in rev-vdW-DF2 too, in cells and meshes of their own, and each method has one cutoff for them and the slab. Atoms count as bonded within 1.22 times the sum of their covalent radii plus 0.1 Å, and hollows of different stacking aren't told apart. Wavenumbers are with the slab held still, so by the reduced mass the stretch of a bond to one of its atoms is too low, by up to about half where that atom is much the lighter.", "search": "The learned potential PET-MAD relaxed 40 starts, which were made by docking it at random sites. It then tried 16 changes to the lowest. Another learned potential relaxed 48 more starts. DFT relaxed 2 of the proposed structures.", "known_errors": ["Against 9 binding energies of H, O and small molecules on Ru, Rh and Ir, derived from measurements, the mean absolute error was 0.33 eV (29% of the mean size) in rev-vdW-DF2, 0.49 (43%) in r²SCAN+rVV10, 0.33 (29%) in optB88-vdW and 0.29 (25%) in RPBE. In rev-vdW-DF2, all of them were too strong. RPBE's error is mostly that of NH₃ and two alkanes, which it binds too weakly or not at all. In rev-vdW-DF2, 7 differences between them of over 0.2 eV (0.61 on average) were 25% off, and 100% had the right sign. So rev-vdW-DF2 missed our pass mark (0.2 eV and 25%, with differences under 50% off and 85% right in sign). Trends between faces are barely tested. No measured case had a halogen, a precursor or a large ligand, or was on Mo or a compound.", "In all 26 whole reactions that were checked against tabulated enthalpies (of metal halides, carbonyls and RuO₄), all four methods put the way from the gaseous precursor to the film too far uphill, by a mean 1.6 to 1.9 eV a molecule (47% to 57% of the mean size). Their spread doesn't show this error, and how it's shared among the steps is unknown.", "A random 75 early fragments were searched again, about three times as hard and from another seed. In rev-vdW-DF2 that found a state over 0.1 eV lower (3% of a mean formation energy) in 6 of them, by at most 0.8 eV. The larger ones among them had had about 50 to 65 starts on PET-MAD, where later ones have 112."], "first_starts_that_became_something_else_on_PET-MAD": {"Zn* + I*": 30}, "formation_energy_eV": {"reaction": "Zn(solid) + HI(g) → ZnI* + 0.5 H2(g)", "rev-vdW-DF2": -2.78, "r²SCAN+rVV10": -2.8, "optB88-vdW": -2.8, "RPBE": -2.22, "range": "0.58 eV, 22% of their mean size (0.02 eV without RPBE)", "signs": "agree"}, "in_rev-vdW-DF2": {"bonded": "Zn to 3 Mo; I to 3 Mo", "bonds_to_the_slab_Å": {"Zn1–Mo(s)": [2.63, 2.68, 2.9], "I2–Mo(s)": [2.83, 2.86, 2.94]}, "bader_charge_e": -0.41, "bader_charges_e": {"Zn1": -0.01, "I2": -0.41}, "work_function_eV": {"clean": 4.84, "with_it": 4.42}, "d_band_centre_of_the_bonded_atoms_when_clean_eV": -0.21, "largest_move_of_a_slab_atom_Å": 0.09, "wavenumbers_cm-1": "38 54 67 75 116 149", "poses_and_their_eV_above_it_on_the_structures_mesh": [["Zn to 3 Mo; I to 3 Mo", 0.0], ["Zn to 3 Mo", 0.94]], "structure_Å": "Zn1 0.00 0.00 2.15; I2 1.05 -3.07 2.33; Mo(s) -1.39 0.64 0.01; Mo(s) -0.48 -1.96 0.07; Mo(s) 1.45 0.62 -0.01; Mo(s) 0.48 -4.57 0.00; Mo(s) 2.33 -1.96 0.03"}, "notes_on_the_results": {"doubts": ["It is 0.94 eV higher in rev-vdW-DF2 in the lowest pose found with no bond past the usual limit."]}, "run_times": ["a search for a fragment's poses with the learned potential PET-MAD (66 atoms): 70 s on 16 vCPUs (AMD EPYC).", "relaxations with a learned potential, and not DFT (66 atoms): 3 s on one shared H100.", "rev-vdW-DF2 relaxation of a slab, 3 runs (64 to 66 atoms): 29 to 122 s each on 16 vCPUs (AMD EPYC, Intel Xeon).", "rev-vdW-DF2 single point on a slab, with a search for lower electronic states, 3 runs (64 to 66 atoms): 20 to 357 s each on 16 vCPUs (AMD EPYC).", "r²SCAN+rVV10 single point on a slab, with a search for lower electronic states, 2 runs (64 to 66 atoms): 166 to 329 s each on 16 vCPUs (AMD EPYC, Intel Xeon).", "optB88-vdW single point on a slab, with a search for lower electronic states, 2 runs (64 to 66 atoms): 41 to 156 s each on 16 vCPUs (AMD EPYC, Intel Xeon).", "RPBE single point on a slab, with a search for lower electronic states, 2 runs (64 to 66 atoms): 39 to 45 s each on 16 vCPUs (AMD EPYC).", "rev-vdW-DF2 force constants of an adsorbate by finite differences in the DFT code (66 atoms): 172 s on 16 vCPUs (AMD EPYC)."]}